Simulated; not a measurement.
{"series": "A molecule parts over two of the surface's atoms (the etchant: HF; the surface: GaAs(100)-(2×2), ending in As dimers with one H each; the atoms to which its halves are drawn: Ga and AsH)", "what_changes": "the proton's relay", "about": "These values are gathered from the members' own records, and the series may have further members that aren't given here. A pair of members is compared in the methods that have both. The methods disagree on it if two put it in opposite orders, each by more than any stated margin, and it's otherwise too close to tell if one is within that margin. Signs are counted likewise. A percentage is null where the mean size is within the margin. Agreement between methods doesn't show that they're right.", "quantities": [{"quantity": "the barrier from the lowest earlier minimum on the surface to the saddle, in eV", "methods_and_checks": ["Plane-wave PAW DFT on slabs in the DFT code, with no zero-point terms. A learned potential proposed the structures, r²SCAN+rVV10 converged them, and any other method is a single point on those. This sort of step hasn't been checked against measurements. Where 17 saddles from the same search were set against experiments, mostly for small molecules on silicon and metals, r²SCAN+rVV10's energy from the gas was off by 0.38 eV on average (70% of their mean size), and too low in 16. RPBE has no dispersion term, so can put a state that dispersion binds, as it does a large adsorbed molecule, far too high. The methods' agreement is therefore also counted without it."], "members": [{"member": "HF", "r²SCAN+rVV10": 1.03, "HSE06-D3(BJ)": 1.23, "rev-vdW-DF2": 0.96, "ωB97M-V": 1.14}, {"member": "H₂O", "r²SCAN+rVV10": 0.99, "HSE06-D3(BJ)": 1.21, "rev-vdW-DF2": 0.97, "RPBE": 1.13, "ωB97M-V": 1.22}, {"member": "NH₃", "note": "Only a later part of the step has a saddle. Its path starts after some of the surface's atoms have changed their bonds, whose barrier wasn't calculated."}, {"member": "none", "r²SCAN+rVV10": 0.87, "HSE06-D3(BJ)": 1.05, "rev-vdW-DF2": 0.86, "RPBE": 0.98, "ωB97M-V": 1.01}]}, {"quantity": "the largest rise on the whole way from the reactants to the products, any desorption included, in eV", "methods_and_checks": ["Plane-wave PAW DFT on slabs in the DFT code, with no zero-point terms. A learned potential proposed the structures, r²SCAN+rVV10 converged them, and any other method is a single point on those. This sort of step hasn't been checked against measurements. Where 17 saddles from the same search were set against experiments, mostly for small molecules on silicon and metals, r²SCAN+rVV10's energy from the gas was off by 0.38 eV on average (70% of their mean size), and too low in 16. RPBE has no dispersion term, so can put a state that dispersion binds, as it does a large adsorbed molecule, far too high. The methods' agreement is therefore also counted without it."], "members": [{"member": "HF", "r²SCAN+rVV10": 1.03, "HSE06-D3(BJ)": 1.23, "rev-vdW-DF2": 0.96, "ωB97M-V": 1.14}, {"member": "H₂O", "r²SCAN+rVV10": 0.99, "HSE06-D3(BJ)": 1.21, "rev-vdW-DF2": 0.97, "RPBE": 1.13, "ωB97M-V": 1.22}, {"member": "NH₃", "note": "Only a later part of the step has a saddle. Its path starts after some of the surface's atoms have changed their bonds, whose barrier wasn't calculated."}, {"member": "none", "r²SCAN+rVV10": 0.87, "HSE06-D3(BJ)": 1.05, "rev-vdW-DF2": 0.86, "RPBE": 0.98, "ωB97M-V": 1.01}]}, {"quantity": "the saddle's energy from the gas, in eV", "methods_and_checks": ["Plane-wave PAW DFT on slabs in the DFT code, with no zero-point terms. A learned potential proposed the structures, r²SCAN+rVV10 converged them, and any other method is a single point on those. This sort of step hasn't been checked against measurements. Where 17 saddles from the same search were set against experiments, mostly for small molecules on silicon and metals, r²SCAN+rVV10's energy from the gas was off by 0.38 eV on average (70% of their mean size), and too low in 16. RPBE has no dispersion term, so can put a state that dispersion binds, as it does a large adsorbed molecule, far too high. The methods' agreement is therefore also counted without it."], "members": [{"member": "HF", "r²SCAN+rVV10": 0.15, "HSE06-D3(BJ)": 0.45, "rev-vdW-DF2": 0.22, "RPBE": 0.83, "ωB97M-V": 0.37}, {"member": "H₂O", "r²SCAN+rVV10": 0.04, "HSE06-D3(BJ)": 0.33, "rev-vdW-DF2": 0.14, "RPBE": 0.78, "ωB97M-V": 0.35}, {"member": "NH₃", "note": "Only a later part of the step has a saddle. Its path starts after some of the surface's atoms have changed their bonds, whose barrier wasn't calculated."}, {"member": "none", "r²SCAN+rVV10": 0.55, "HSE06-D3(BJ)": 0.77, "rev-vdW-DF2": 0.6, "RPBE": 0.92, "ωB97M-V": 0.72}], "agreement": {"margin": 0.03, "all methods but RPBE": {"on_each_member's_sign": {"agree": 3, "disagree": 0}, "on_each_pair's_order": {"agree": 2, "disagree": 0, "too_close_to_tell": 1}}, "all methods": {"on_each_member's_sign": {"agree": 3, "disagree": 0}, "on_each_pair's_order": {"agree": 2, "disagree": 0, "too_close_to_tell": 1}}, "HSE06-D3(BJ) against r²SCAN+rVV10": {"on_each_member's_sign": {"agree": 3, "disagree": 0}, "on_each_pair's_order": {"agree": 3, "disagree": 0}, "mean_difference": 0.27, "mean_absolute_difference_as_percent_of_the_mean_size": 109.5, "mean_absolute_difference_in_changes_between_members_as_percent_of_their_mean_size": 15.7}, "rev-vdW-DF2 against r²SCAN+rVV10": {"on_each_member's_sign": {"agree": 3, "disagree": 0}, "on_each_pair's_order": {"agree": 3, "disagree": 0}, "mean_difference": 0.0733, "mean_absolute_difference_as_percent_of_the_mean_size": 29.7, "mean_absolute_difference_in_changes_between_members_as_percent_of_their_mean_size": 9.8}, "ωB97M-V against r²SCAN+rVV10": {"on_each_member's_sign": {"agree": 3, "disagree": 0}, "on_each_pair's_order": {"agree": 2, "disagree": 0, "too_close_to_tell": 1}, "mean_difference": 0.233, "mean_absolute_difference_as_percent_of_the_mean_size": 94.6, "mean_absolute_difference_in_changes_between_members_as_percent_of_their_mean_size": 27.5}, "RPBE against r²SCAN+rVV10": {"on_each_member's_sign": {"agree": 3, "disagree": 0}, "on_each_pair's_order": {"agree": 3, "disagree": 0}, "mean_difference": 0.597, "mean_absolute_difference_as_percent_of_the_mean_size": 241.9, "mean_absolute_difference_in_changes_between_members_as_percent_of_their_mean_size": 72.5}}}, {"quantity": "the adsorption energy, in eV", "methods_and_checks": ["Plane-wave PAW DFT on slabs in the DFT code, with no zero-point terms. A learned potential proposed the structures, r²SCAN+rVV10 converged them, and any other method is a single point on those. This sort of step hasn't been checked against measurements. Where 17 saddles from the same search were set against experiments, mostly for small molecules on silicon and metals, r²SCAN+rVV10's energy from the gas was off by 0.38 eV on average (70% of their mean size), and too low in 16. RPBE has no dispersion term, so can put a state that dispersion binds, as it does a large adsorbed molecule, far too high. The methods' agreement is therefore also counted without it."], "members": [{"member": "HF", "HSE06-D3(BJ)": -0.78, "rev-vdW-DF2": -0.75, "RPBE": -0.32, "ωB97M-V": -0.77}, {"member": "H₂O", "rev-vdW-DF2": -0.83, "RPBE": -0.35, "ωB97M-V": -0.87}, {"member": "NH₃", "note": "Its own record lists a doubt. Its path starts with one bond already parted, for which no saddle was located. Its path starts after some of the surface's atoms have changed their bonds, whose barrier wasn't calculated.", "HSE06-D3(BJ)": -1.05, "rev-vdW-DF2": -1.02, "RPBE": -0.32, "ωB97M-V": -1.05}, {"member": "none", "r²SCAN+rVV10": -0.32, "HSE06-D3(BJ)": -0.28, "rev-vdW-DF2": -0.26, "RPBE": -0.06, "ωB97M-V": -0.29}]}, {"quantity": "the reaction energy, in eV", "methods_and_checks": ["Plane-wave PAW DFT on slabs in the DFT code, with no zero-point terms. A learned potential proposed the structures, r²SCAN+rVV10 converged them, and any other method is a single point on those. This sort of step hasn't been checked against measurements. Where 17 saddles from the same search were set against experiments, mostly for small molecules on silicon and metals, r²SCAN+rVV10's energy from the gas was off by 0.38 eV on average (70% of their mean size), and too low in 16. RPBE has no dispersion term, so can put a state that dispersion binds, as it does a large adsorbed molecule, far too high. The methods' agreement is therefore also counted without it. A relay comes back unchanged, so it can't change this energy. Any differences here only show which forms of the surface and the product each case's search found."], "members": [{"member": "HF", "r²SCAN+rVV10": -0.25, "HSE06-D3(BJ)": 0.08, "rev-vdW-DF2": -0.27, "RPBE": -0.09, "ωB97M-V": -0.22}, {"member": "H₂O", "r²SCAN+rVV10": -0.25, "HSE06-D3(BJ)": 0.08, "rev-vdW-DF2": -0.27, "RPBE": -0.09, "ωB97M-V": -0.23}, {"member": "NH₃", "note": "Its own record lists a doubt. Its path starts after some of the surface's atoms have changed their bonds, whose barrier wasn't calculated.", "r²SCAN+rVV10": -0.25, "HSE06-D3(BJ)": 0.08, "rev-vdW-DF2": -0.27, "RPBE": -0.09, "ωB97M-V": -0.23}, {"member": "none", "note": "Its path ends as F (on 2 Ga) + *AsH–H.", "r²SCAN+rVV10": -0.25, "HSE06-D3(BJ)": 0.08, "rev-vdW-DF2": -0.27, "RPBE": -0.09, "ωB97M-V": -0.23}], "agreement": {"margin": 0.03, "all methods but RPBE": {"on_each_member's_sign": {"agree": 0, "disagree": 4}, "on_each_pair's_order": {"agree": 0, "disagree": 0, "too_close_to_tell": 6}}, "all methods": {"on_each_member's_sign": {"agree": 0, "disagree": 4}, "on_each_pair's_order": {"agree": 0, "disagree": 0, "too_close_to_tell": 6}}, "HSE06-D3(BJ) against r²SCAN+rVV10": {"on_each_member's_sign": {"agree": 0, "disagree": 4}, "on_each_pair's_order": {"agree": 0, "disagree": 0, "too_close_to_tell": 6}, "mean_difference": 0.33, "mean_absolute_difference_as_percent_of_the_mean_size": 132.0, "mean_absolute_difference_in_changes_between_members_as_percent_of_their_mean_size": null}, "rev-vdW-DF2 against r²SCAN+rVV10": {"on_each_member's_sign": {"agree": 4, "disagree": 0}, "on_each_pair's_order": {"agree": 0, "disagree": 0, "too_close_to_tell": 6}, "mean_difference": -0.02, "mean_absolute_difference_as_percent_of_the_mean_size": 8.0, "mean_absolute_difference_in_changes_between_members_as_percent_of_their_mean_size": null}, "ωB97M-V against r²SCAN+rVV10": {"on_each_member's_sign": {"agree": 4, "disagree": 0}, "on_each_pair's_order": {"agree": 0, "disagree": 0, "too_close_to_tell": 6}, "mean_difference": 0.0225, "mean_absolute_difference_as_percent_of_the_mean_size": 9.0, "mean_absolute_difference_in_changes_between_members_as_percent_of_their_mean_size": null}, "RPBE against r²SCAN+rVV10": {"on_each_member's_sign": {"agree": 4, "disagree": 0}, "on_each_pair's_order": {"agree": 0, "disagree": 0, "too_close_to_tell": 6}, "mean_difference": 0.16, "mean_absolute_difference_as_percent_of_the_mean_size": 64.0, "mean_absolute_difference_in_changes_between_members_as_percent_of_their_mean_size": null}}}]}